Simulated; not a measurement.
{"series": "Ions by the loss of Me from MMe(dmae), in the gas", "what_changes": "the central atom, M", "about": "These values are gathered from the members' own records, and the series may have further members that aren't given here. A pair of members is compared in the methods that have both. The methods disagree on it if two put it in opposite orders, each by more than any stated margin, and it's otherwise too close to tell if one is within that margin. Signs are counted likewise. A percentage is null where the mean size is within the margin. Agreement between methods doesn't show that they're right.", "quantities": [{"quantity": "the threshold at 0 K of dissociative attachment, with the electron on what is lost, in eV", "methods_and_checks": ["A threshold is the least energy that an electron has to bring for the parts at rest, with no barrier or resonance calculated, and a negative one means that the step gives out energy. Single points in PySCF, in a triple-zeta basis with diffuse functions (quadruple zeta for CCSD(T)), on ωB97X-D3(BJ) structures, with a shared spin–orbit shift and, unless the value is vertical, zero-point energy. A member may never have been made. Each ion has the lowest form that any start reached. Other isomers weren't searched for, and may lie lower. Thresholds of attachment aren't checked against measurements."], "members": [{"member": "e⁻ + ZnMe(dmae) → Zn(dmae) + CH3⁻", "ωB97M-V": 3.18, "PBE0-D3(BJ)": 3.17, "r²SCAN-D4": 3.09, "B2GP-PLYP-D3(BJ)": 3.17}, {"member": "e⁻ + AlMe(dmae) → Al(dmae) + CH3⁻", "ωB97M-V": 1.62, "PBE0-D3(BJ)": 1.96, "r²SCAN-D4": 2.04, "B2GP-PLYP-D3(BJ)": 1.83, "CCSD(T)": 1.76}, {"member": "e⁻ + GaMe(dmae) → Ga(dmae) + CH3⁻", "ωB97M-V": 0.99, "PBE0-D3(BJ)": 1.17, "r²SCAN-D4": 1.2, "B2GP-PLYP-D3(BJ)": 1.09}, {"member": "e⁻ + InMe(dmae) → In(dmae) + CH3⁻", "ωB97M-V": 0.75, "PBE0-D3(BJ)": 0.85, "r²SCAN-D4": 0.86, "B2GP-PLYP-D3(BJ)": 0.71}], "agreement": {"margin": 0.05, "all methods": {"on_each_member's_sign": {"agree": 4, "disagree": 0}, "on_each_pair's_order": {"agree": 6, "disagree": 0}}, "PBE0-D3(BJ) against ωB97M-V": {"on_each_member's_sign": {"agree": 4, "disagree": 0}, "on_each_pair's_order": {"agree": 6, "disagree": 0}, "mean_difference": 0.152, "mean_absolute_difference_as_percent_of_the_mean_size": 9.6, "mean_absolute_difference_in_changes_between_members_as_percent_of_their_mean_size": 14.3}, "r²SCAN-D4 against ωB97M-V": {"on_each_member's_sign": {"agree": 4, "disagree": 0}, "on_each_pair's_order": {"agree": 6, "disagree": 0}, "mean_difference": 0.162, "mean_absolute_difference_as_percent_of_the_mean_size": 12.7, "mean_absolute_difference_in_changes_between_members_as_percent_of_their_mean_size": 20.6}, "B2GP-PLYP-D3(BJ) against ωB97M-V": {"on_each_member's_sign": {"agree": 4, "disagree": 0}, "on_each_pair's_order": {"agree": 6, "disagree": 0}, "mean_difference": 0.065, "mean_absolute_difference_as_percent_of_the_mean_size": 5.5, "mean_absolute_difference_in_changes_between_members_as_percent_of_their_mean_size": 10.9}}}, {"quantity": "the threshold at 0 K of dissociative ionisation, in eV", "methods_and_checks": ["A threshold is the least energy that an electron has to bring for the parts at rest, with no barrier or resonance calculated, and a negative one means that the step gives out energy. Single points in PySCF, in a triple-zeta basis with diffuse functions (quadruple zeta for CCSD(T)), on ωB97X-D3(BJ) structures, with a shared spin–orbit shift and, unless the value is vertical, zero-point energy. A member may never have been made. Each ion has the lowest form that any start reached. Other isomers weren't searched for, and may lie lower. The check that follows covers only the members that are marked as within it. On 16 measured thresholds of dissociative ionisation (of halomethanes, three hydrides and three carbonyls), ωB97M-V is off by a mean of 0.25 eV (2.1%), which passes the limit of 3% that was set beforehand, as do its trends."], "members": [{"member": "e⁻ + ZnMe(dmae) → Zn(dmae)⁺ + CH3 + 2 e⁻", "note": "In ωB97M-V the form found of Zn(dmae)⁺ lies 0.26 eV above Zn and dmae⁺ (rearranged), so it's at best metastable, and a loose complex of those would be lower.", "ωB97M-V": 9.79, "PBE0-D3(BJ)": 9.69, "r²SCAN-D4": 9.65, "B2GP-PLYP-D3(BJ)": 9.65}, {"member": "e⁻ + AlMe(dmae) → Al(dmae)⁺ + CH3 + 2 e⁻", "ωB97M-V": 8.55, "PBE0-D3(BJ)": 8.56, "r²SCAN-D4": 8.45, "B2GP-PLYP-D3(BJ)": 8.46, "CCSD(T)": 8.61}, {"member": "e⁻ + GaMe(dmae) → Ga(dmae)⁺ + CH3 + 2 e⁻", "ωB97M-V": 8.62, "PBE0-D3(BJ)": 8.54, "r²SCAN-D4": 8.45, "B2GP-PLYP-D3(BJ)": 8.51}, {"member": "e⁻ + InMe(dmae) → In(dmae)⁺ + CH3 + 2 e⁻", "ωB97M-V": 8.41, "PBE0-D3(BJ)": 8.25, "r²SCAN-D4": 8.12, "B2GP-PLYP-D3(BJ)": 8.25}], "agreement": {"margin": 0.05, "all methods": {"on_each_member's_sign": {"agree": 4, "disagree": 0}, "on_each_pair's_order": {"agree": 5, "disagree": 0, "too_close_to_tell": 1}}, "PBE0-D3(BJ) against ωB97M-V": {"on_each_member's_sign": {"agree": 4, "disagree": 0}, "on_each_pair's_order": {"agree": 5, "disagree": 0, "too_close_to_tell": 1}, "mean_difference": -0.0825, "mean_absolute_difference_as_percent_of_the_mean_size": 1.0, "mean_absolute_difference_in_changes_between_members_as_percent_of_their_mean_size": 12.6}, "r²SCAN-D4 against ωB97M-V": {"on_each_member's_sign": {"agree": 4, "disagree": 0}, "on_each_pair's_order": {"agree": 5, "disagree": 0, "too_close_to_tell": 1}, "mean_difference": -0.175, "mean_absolute_difference_as_percent_of_the_mean_size": 2.0, "mean_absolute_difference_in_changes_between_members_as_percent_of_their_mean_size": 14.3}, "B2GP-PLYP-D3(BJ) against ωB97M-V": {"on_each_member's_sign": {"agree": 4, "disagree": 0}, "on_each_pair's_order": {"agree": 5, "disagree": 0, "too_close_to_tell": 1}, "mean_difference": -0.125, "mean_absolute_difference_as_percent_of_the_mean_size": 1.4, "mean_absolute_difference_in_changes_between_members_as_percent_of_their_mean_size": 5.7}}}]}